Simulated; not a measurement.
{"subject": "Diffusion of one Co adatom on Co(0001) with Ir in a quarter of its top layer", "series": ["Adatoms on Co(0001) with Ir in a quarter of its top layer, in which the adatom changes", "Co adatoms on Co(0001), with a solute in a quarter of its top layer, in which the solute changes"], "substrate": "The cell has Co₆₀Ir₄ and one adatom, in 10.06 × 10.06 Å at 60°, and is 22.0 Å high. It was cut from the hcp crystal (a = 2.516 Å in RPBE, and r²SCAN+rVV10's c/a of 1.626), with close-packed rows along x, and its lowest 32 atoms are held. The added element's arrangement is a chosen model, p(2×2), and wasn't compared with others, such as mixed, clustered or misfitted ones. In RPBE the slab's moments of over 0.3 μB are all parallel. The clean slab was relaxed in each semilocal method, also from one random shake, which found nothing lower by over 0.02 eV. No other reconstruction was tried, whatever the real face does.", "method": {"RPBE": "Plane-wave PAW in the DFT code, with a cutoff of 420 eV (the middle of a smooth one), 3 × 3 k-points centred on Γ, Gaussian smearing of 0.15 eV extrapolated to zero, and a dipole correction. Spin is collinear, with a free moment. Each site and saddle is converged to 0.03 eV/Å on DFT's own forces, and each saddle's DFT curvature along its path is negative or nearly zero, unless a doubt says otherwise. Forces had an SCF tolerance of 1e-6 eV an atom, which is looser than the default. Each energy had the default, and the program's search for lower electronic states. In a magnetic slab that search keeps the order of the slab's moments.", "r²SCAN+rVV10": "Converged in the same way at its own lattice constant (-2.1%), with a cutoff of 570 eV. Its points began at RPBE's, and it had no search of its own for other sites or paths.", "search": "The learned potential PET-OMat-S v1.0.0, corrected to this case's 13 RPBE points, proposed the structures. From 10 unlike places it found 3 sites and traced 1 path between sites, and 5 exchanges with one surface atom, of which DFT followed the lowest if it came within about 0.6 eV of the hops. Every energy here is DFT's, but which sites a saddle joins, and the stability of each point in other directions, rest on that corrected potential. An exchange that DFT didn't follow can still end far below the adatom's lowest site.", "left_out": "The energies have no zero-point or thermal part, and no spin–orbit coupling. The cell is neutral, and the surface has no defects but those named."}, "known_errors": ["No measurement on a strained, capped, alloyed or partly covered metal was compared. Against 87 measured barriers on flat faces, mostly of metals, r²SCAN+rVV10's median error is 26% (0.08 eV), more often too high than too low, which misses our mark of 20%. Between cases that share an adatom or a substrate and differ by over 0.1 eV, it has the right order in 169 of 186 pairs, with a mean error of 47% of the mean difference. The measurements have errors too, and those of different laboratories sometimes differ severalfold. On the 67 that all three have, the median errors are 25% in r²SCAN+rVV10, 26% in PBEsol and 19% in RPBE.", "Against 26 measured adsorption energies of metal atoms, nearly all on metals, r²SCAN+rVV10's median error is 26% (0.53 eV; always guessing the measured median gives 15%), and it binds too strongly in 21. That misses our mark of 10%.", "A harder search from other starts, begun on another potential, was made for 24 random cases of this sort. It changed none of 31 barriers by over 0.03 eV, and 2 more had a value in only one of the searches. Rearranged structures are only met by chance, and it met one over 0.1 eV below the usual search's lowest in 1 of those cases. In one its lowest site was 1.6 eV (20%) higher.", "In 15 random cases on flat metals, two more layers with a finer k-mesh and more vacuum changed barriers by a mean of 0.01 eV (2% of their mean size) and at most 0.03 eV, and adsorption energies by a mean of 0.04 eV (1% or less of their mean size) and at most 0.14 eV. In 1 case the larger cell gave no barrier. In one more the two cells' lowest sites were unlike structures, 2.8 eV apart.", "In 11 random cases on flat metals, a wider cell changed barriers by a mean of 0.01 eV (3% of their mean size) and at most 0.07 eV, and adsorption energies by a mean of 0.04 eV (1% of their mean size) and at most 0.11 eV. In one more the two cells' lowest sites were unlike structures, 1.1 eV apart."], "meanings": "An adsorption energy is from the clean slab and the free atom, and is negative where the atom binds. A barrier for hopping is the highest saddle on the lowest route that was found from the adatom's lowest site to a copy of it, less that site's energy. A structure counts as rearranged, and not as a site, if an atom of the slab has left its place, or if the adatom lies over 2 Å below where it would touch the slab from above (by covalent radii).", "energies_eV": {"barrier for hopping, in the easiest direction": {"RPBE": 0.258, "r²SCAN+rVV10": 0.227}, "adsorption energy": {"RPBE": -3.289, "r²SCAN+rVV10": -3.861}}, "rates_per_second": {"about": "At 25, 100, 250 and 400 °C, for crossing one copy of that saddle from the site that its barrier counts from, by transition-state theory with no tunnelling or recrossing. Every method takes RPBE's prefactors, which treat the adatom alone, on a held slab, as a quantum harmonic oscillator. The prefactors haven't been checked against measurements, and an error of 0.1 eV in a barrier changes a rate 49-fold at 25 °C and 5.6-fold at 400 °C.", "hopping, in the easiest direction": {"prefactor": "2.3e12, 2.3e12, 2.3e12, 2.3e12 (from vibrations of 3.1, 3.1 and 6.6 THz at the site, and 4.1 and 6.7 THz across the saddle)", "RPBE": "9.9e7, 7.5e8, 7.4e9, 2.7e10", "r²SCAN+rVV10": "3.3e8, 2.0e9, 1.5e10, 4.5e10"}}, "routes_in_RPBE": {"barrier for hopping, in the easiest direction": "Routes of this height span the whole plane. On the corrected potential one of them has 2 moves, of 2.5 and 2.5 Å, and advances by (2.5, 4.4) Å."}, "sites_and_saddles_in_RPBE": {"lowest site": {"place": "an hcp hollow (above an atom of the second layer)", "nearest_neighbours_A": "3 Co at 2.28", "height_over_the_clean_slab's_outermost_atom_A": 1.64, "most_displaced_atom_of_the_slab": "Co, by 0.07 Å", "adatom's_Bader_charge_e": 0.17, "adatom's_Hirshfeld_moment_muB_along_the_top_layer's": 2.15, "change_in_the_work_function_eV": -0.52, "atoms_around_the_adatom_A": "Co 0.00 0.00 0.00; Co 1.31 -0.76 -1.70; Co 0.00 1.52 -1.70; Co -1.32 -0.76 -1.70; Ir 2.51 1.45 -1.61; Ir 0.00 -2.91 -1.61; Ir -2.52 1.45 -1.61; Co 0.00 0.00 -3.70"}, "saddle of the hop": {"energy_over_the_lowest_site_eV": 0.258, "place": "0.3 Å from a bridge", "nearest_neighbours_A": "1 Co at 2.22, 1 Ir at 2.38", "height_over_the_clean_slab's_outermost_atom_A": 1.83, "most_displaced_atom_of_the_slab": "Co, by 0.11 Å", "adatom's_Bader_charge_e": 0.22, "adatom's_Hirshfeld_moment_muB_along_the_top_layer's": 2.2, "change_in_the_work_function_eV": -0.6, "adatom's_rough_share_of_the_motion_along_the_path": 0.94, "atoms_around_the_adatom_A": "Co 0.00 0.00 0.00; Co -0.61 0.90 -1.94; Ir 0.71 -1.39 -1.79; Co 1.91 0.84 -1.80; Co -1.82 -1.31 -1.82; Co 0.68 3.03 -1.90; Co -3.10 0.85 -1.90; Co 3.21 -1.33 -1.91; Co -0.58 -0.61 -3.90; Ir -1.85 3.04 -1.84; Co -0.58 -3.53 -1.91"}, "other site 1": {"energy_over_the_lowest_site_eV": 0.04, "place": "0.3 Å from an hcp hollow (above an atom of the second layer)", "nearest_neighbours_A": "2 Co at 2.27, 1 Ir at 2.45", "height_over_the_clean_slab's_outermost_atom_A": 1.75, "most_displaced_atom_of_the_slab": "Ir, by 0.09 Å", "adatom's_Bader_charge_e": 0.2, "adatom's_Hirshfeld_moment_muB_along_the_top_layer's": 2.18, "change_in_the_work_function_eV": -0.55, "atoms_around_the_adatom_A": "Co 0.00 0.00 0.00; Co -1.02 -0.93 -1.80; Co 0.29 1.35 -1.80; Ir 1.56 -0.90 -1.66; Co -2.22 1.28 -1.77; Co 0.28 -3.07 -1.81; Co 2.79 1.30 -1.81; Co 0.28 -0.16 -3.80; Ir -3.51 -0.89 -1.75; Ir -0.98 3.48 -1.75"}}, "clean_surface": {"work_function_eV": {"RPBE": 4.95, "r²SCAN+rVV10": 5.29}, "top_layer's_d_band_centre_from_the_Fermi_level_eV": {"RPBE": {"Co": -1.43, "Ir": -2.1}}, "largest_Hirshfeld_moment_of_an_atom_muB": {"RPBE": 1.79, "r²SCAN+rVV10": 1.85}}, "free_atom": {"moment_muB": {"RPBE": 3.0, "r²SCAN+rVV10": 3.0}}, "run_times": ["r²SCAN+rVV10 relaxation of a bulk metal in the DFT code (2 atoms): 14 s on 8 vCPUs (AMD EPYC).", "r²SCAN+rVV10 relaxation of a clean slab (64 atoms): 381 s on 16 vCPUs (AMD EPYC).", "RPBE relaxation of a bulk metal in the DFT code (2 atoms): 13 s on 8 vCPUs (AMD EPYC).", "RPBE relaxation of a clean slab, 2 runs (64 atoms): 60 to 320 s each on 16 vCPUs (AMD EPYC 9755, Intel Xeon 6975P-C).", "search for sites and paths on the learned potential PET-OMat-S v1.0.0 (65 atoms): 191 s on 8 vCPUs (AMD EPYC).", "RPBE single points that steer the search in the DFT code, 3 runs (65 atoms): 12 to 17 s each on one H100.", "search for sites and paths on the learned potential PET-OMat-S v1.0.0, corrected to the DFT points so far, 2 runs (65 atoms): 143 to 194 s each on 8 vCPUs (AMD EPYC, Intel Xeon).", "RPBE points that settle a minimum, and its search for lower states, in the DFT code, 2 runs (65 atoms): 29 s each on one H100.", "RPBE points that settle a saddle, and its search for lower states, in the DFT code (65 atoms): 38 s on one H100.", "RPBE single point of a clean slab, with the search for lower states, in the DFT code (64 atoms): 334 s on 16 vCPUs (AMD EPYC 9755).", "RPBE states of a free atom in the DFT code (1 atoms): 30 s on 8 vCPUs (AMD EPYC).", "RPBE single points for the adatom's vibrations in the DFT code, 2 runs (65 atoms): 36 to 39 s each on one H100.", "r²SCAN+rVV10 single point of a clean slab, with the search for lower states, in the DFT code (64 atoms): 1,247 s on 16 vCPUs (Intel Xeon).", "r²SCAN+rVV10 states of a free atom in the DFT code (1 atoms): 275 s on 8 vCPUs (AMD EPYC).", "r²SCAN+rVV10 points that settle a minimum, and its search for lower states, in the DFT code, 2 runs (65 atoms): 42 to 55 s each on one H100.", "r²SCAN+rVV10 points that settle a saddle, and its search for lower states, in the DFT code (65 atoms): 84 s on one H100."]}